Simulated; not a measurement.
{"formula": "Ba3Si2As4", "space_group": "C2/c", "property": "band gap", "method": {"name": "HSE06, without phonons or spin–orbit coupling, but for the values that name the coupling", "program": "dft", "known_error": "In our tests on 27 semiconductors to which it gave under 1 eV, HSE06 missed the measured gap by 0.2 eV on average."}, "notes": ["HSE06's band edges were sought on its k-mesh, at points where the ground state's bands lie at or near their edges, and where its own levels pointed to a narrower gap. So a place that symmetry doesn't fix is usually taken from those bands, and is only rough.", "Coordinates of k are in the reciprocal axes of the conventional cell.", "The remaining notes are on the crystal's structure and ground state.", "A crystal with this formula and space group has been made, but this one began from another, predicted structure, and needn't have the same arrangement of atoms."], "structure": {"cell": {"a": 15.982, "b": 9.33, "c": 6.929, "beta": 97.39}, "sites": [["Ba", "4e", 0, 0.0091, 0.25], ["Ba", "8f", 0.1257, 0.3757, 0.5482], ["Si", "8f", 0.1924, 0.161, 0.994], ["As", "8f", 0.0698, 0.2835, 1.019], ["As", "8f", 0.2054, 0.0647, 0.666]], "relaxed_in": "r²SCAN+rVV10", "starting_structure": "a calculated one from the Alexandria database"}, "values": {"band_gap_eV": 0.68, "gap_type": "indirect", "valence_top_at": "near k = (1, 0.27, 0)", "conduction_bottom_at": "Γ", "least_direct_gap_eV": 0.83, "least_direct_gap_at": "Γ", "band_gap_with_spin_orbit_eV": 0.67}, "ground_state": {"method": "r²SCAN+rVV10", "program": "dft", "energy_above_hull_meV_per_atom": 89, "band_gap_eV": 0.4, "magnetic_order": "none"}, "notes_on_the_results": {"notes": ["The gap with spin–orbit coupling is HSE06's, less the 0.01 eV that the coupling takes from the gap in r²SCAN on this structure.", "The remaining notes are on the crystal's structure and ground state.", "The crystal lies 89 meV per atom above another structure of this formula, a measured one (COD 7222712) in space group C2/c too but with its atoms arranged differently."]}, "run_times": {"this_property": ["HSE06 single point with band energies (18 atoms, 36 k-points, bands at 4 k-points): 29 s on 32 vCPUs (AMD EPYC).", "r²SCAN single point (18 atoms, 24 k-points): 22 s on 4 vCPUs (Intel Xeon).", "r²SCAN single point (18 atoms, 80 k-points): 18 s on 16 vCPUs (Intel Xeon).", "r²SCAN single point with band energies, 2 runs (18 atoms, 48 k-points): 15 s (bands at 15 k-points) and 40 s (bands at 91 k-points) on 16 vCPUs (Intel Xeon).", "r²SCAN+SOC single point with band energies (18 atoms, 30 k-points, with a search for the band edges over many further k-points): 46 s on 16 vCPUs (Intel Xeon).", "Together these used 49 vCPU-minutes.", "Of these, the runs added for a study of the band edges with spin–orbit coupling (methods run: r²SCAN, r²SCAN+SOC) used 33 vCPU-minutes.", "A calculation may also rest on runs that weren't added for it."]}}